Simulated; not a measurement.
{"formula": "C6H12N5NaO5", "space_group": "P-1", "property": "band gap under pressure", "method": {"name": "r²SCAN+rVV10, from cells of slightly less and more volume with the shape and atoms relaxed, at 0 K", "program": "dft", "known_error": "In our tests of r²SCAN on nine mostly stiff crystals without moments, the gap's dE/d ln V was on average 1.0 eV from the measured one and its dE/dP 7 meV per GPa, though a soft crystal's error per GPa can be many times that."}, "notes": ["Its molecules, chains or layers are only weakly bound to one another, so the modulus, and any slope per GPa, is rough.", "The remaining notes are on the crystal's structure and ground state.", "In a crystal of molecules, the gap in r²SCAN+rVV10 was typically 35 to 45% narrower than by G₀W₀ in our tests."], "caution": "Some of these results are doubtful; see the notes after them.", "values": {"gap_slope_with_pressure_meV_per_GPa": -55.0, "gap_slope_with_log_volume_eV": 1.01, "least_direct_gap_slope_with_log_volume_eV": 0.69, "hydrostatic_bulk_modulus_GPa": 18.4}, "structure": {"cell": {"a": 6.812, "b": 7.227, "c": 12.032, "alpha": 79.56, "beta": 83.66, "gamma": 65.34}, "sites": [["Na", "2i", 0.0545, 0.1639, 0.0587], ["C", "2i", 0.136, 0.7056, 0.6292], ["C", "2i", 0.2499, 0.7546, 0.5356], ["C", "2i", 0.4115, 0.2237, 0.5535], ["C", "2i", 0.4362, 0.5982, 0.7411], ["C", "2i", 0.4446, 0.3551, 0.3505], ["C", "2i", 0.464, 0.7259, 0.5436], ["O", "2i", 0.119, 0.58, 0.819], ["O", "2i", 0.1251, 0.6317, 0.1124], ["O", "2i", 0.1655, 0.9117, 0.2191], ["O", "2i", 0.2509, 0.9202, 0.9343], ["O", "2i", 0.3264, 0.3062, 0.0035], ["N", "2i", 0.1581, 0.1746, 0.6534], ["N", "2i", 0.2132, 0.2311, 0.5477], ["N", "2i", 0.2291, 0.628, 0.7305], ["N", "2i", 0.3155, 0.1346, 0.7209], ["N", "2i", 0.478, 0.1636, 0.6603], ["H", "2i", -0.0292, 0.7249, 0.6266], ["H", "2i", 0.0304, 0.5803, 0.1628], ["H", "2i", 0.0567, 0.8898, 0.2749], ["H", "2i", 0.1549, 0.7263, 0.1506], ["H", "2i", 0.1681, 0.8155, 0.4566], ["H", "2i", 0.2813, -0.0008, 0.8643], ["H", "2i", 0.2934, 0.882, 0.2624], ["H", "2i", 0.2757, 0.4213, 0.0472], ["H", "2i", 0.2792, 0.3776, 0.9276], ["H", "2i", 0.2783, 0.385, 0.3392], ["H", "2i", 0.3941, 0.8362, 0.965], ["H", "2i", 0.4977, 0.5352, 0.8248]], "relaxed_in": "r²SCAN+rVV10", "starting_structure": "a measured one from the Crystallography Open Database"}, "ground_state": {"method": "r²SCAN+rVV10", "program": "dft", "energy_above_hull_meV_per_atom": 233, "band_gap_eV": 3.02, "magnetic_order": "none"}, "notes_on_the_results": {"notes": ["With 2% less and more volume (steps of 0.02 in ln V), and the shape and atoms relaxed, the pressure changes by +0.39 and −0.35 GPa, which is a bulk modulus of 18.4 GPa. Each 1% of volume changes a by 0.21%, b by 0.48% and c by 0.34%, and the angles too.", "The r²SCAN+rVV10 gap changes by −21 meV when squeezed and by +20 meV when stretched, so dE/d ln V is 1.01 eV and dE/dP is −55.0 meV per GPa.", "The least direct gap changes by −15 meV when squeezed and by +13 meV when stretched, so its dE/d ln V is 0.69 eV and its dE/dP is −37.3 meV per GPa.", "A slope of under 1 eV in the volume is within the method's error, so even its sign is unsure.", "The remaining notes are on the crystal's structure and ground state.", "Its volume ends 7% smaller than in the measured structure from which it began. The calculation leaves out thermal and zero-point expansion."]}, "run_times": {"this_property": ["r²SCAN+rVV10 relaxation in a fixed cell, 11 runs (58 atoms, 80 k-points): from 46 s (4 steps) to 2.5 min (8 steps) on 16 vCPUs (Intel Xeon), summing to 17 min.", "r²SCAN+rVV10 single point with band energies, 3 runs (58 atoms, 18 k-points, bands at 38 k-points): 16 to 24 s each on 16 vCPUs (Intel Xeon), summing to 56 s.", "Together these used 4.7 vCPU-hours."]}}